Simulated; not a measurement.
{"formula": "RaF2", "space_group": "Fm-3m", "property": "Seebeck coefficient against doping and temperature", "of": {"carriers": "holes"}, "method": {"name": "Boltzmann equation at a constant relaxation time, on r²SCAN's bands with spin–orbit coupling", "program": "The DFT code and BoltzTraP2 26.3.1", "known_error": "In our only tests with gaps over 1 eV in r²SCAN, on three oxides and TiCoSb, whose gaps reach 2.2 eV, it fell short of all 14 measured coefficients, typically by a third."}, "notes": ["BoltzTraP2 interpolated the bands from 52 k-points that symmetry leaves distinct, and misses further points near the edges by about 1 meV.", "Each mass is that of one parabolic band with as many holes and the same conductivity or Seebeck coefficient.", "While one sign of carrier conducts, the coefficient depends on how the relaxation time changes with energy, and not on its length. The second set of values has scattering in proportion to the density of states, which in doped crystals missed measurements by more, nearly always falling short, and sometimes had the wrong sign.", "Doping only moves the Fermi level in the static crystal's bands, which is crude at 10²¹ per cm³. Phonon drag and polarons are left out, and whether the crystal can be so doped or so heated isn't calculated.", "The remaining notes are on the crystal's structure and ground state.", "Nearly all the compounds of Ra from which the hull is built are copies of like elements' compounds, so a missing competing phase is likelier than usual.", "The gap of a halide in r²SCAN is typically 25 to 35% too narrow, by our tests.", "With spin–orbit coupling a gap in r²SCAN is usually too narrow, so it needn't be nearer the real one than the gap without."], "caution": "Some of these results are doubtful; see the notes after them.", "values": {"net_doping_per_cm3": [1e+18, 1e+19, 1e+20, 1e+21], "seebeck_coefficient_microvolt_per_K": {"300 K": [827, 629, 431, 239], "600 K": [887, 688, 490, 292], "900 K": [913, 715, 516, 318]}, "seebeck_coefficient_with_scattering_by_density_of_states_microvolt_per_K": {"300 K": [753, 555, 358, 168], "600 K": [856, 658, 459, 264], "900 K": [903, 705, 507, 310]}, "conductivity_over_relaxation_time_1e18_per_ohm_m_s": {"300 K": [0.0045, 0.045, 0.45, 4.2], "600 K": [0.0027, 0.027, 0.27, 2.6], "900 K": [0.0019, 0.019, 0.19, 1.9]}, "fermi_level_below_the_valence_band_top_eV": {"300 K": [-0.19, -0.13, -0.07, 0.0], "600 K": [-0.44, -0.32, -0.2, -0.08], "900 K": [-0.71, -0.53, -0.35, -0.17]}, "conductivity_mass_in_electron_masses": {"300 K": [6.3, 6.3, 6.3, 6.7], "600 K": [11, 11, 11, 11], "900 K": [15, 15, 15, 15]}, "seebeck_mass_in_electron_masses": {"300 K": [13, 13, 13, 13], "600 K": [11, 11, 10, 10], "900 K": [8.6, 8.6, 8.6, 8.4]}, "highest_power_factor_over_relaxation_time_1e10_W_per_m_K2_s": {"300 K": 24, "600 K": 22, "900 K": 19}, "doping_at_that_power_factor_per_cm3": {"300 K": 1e+21, "600 K": 1e+21, "900 K": 1e+21}, "seebeck_coefficient_at_that_power_factor_microvolt_per_K": {"300 K": 239, "600 K": 292, "900 K": 318}, "gap_of_these_bands_eV": 6.42}, "structure": {"cell": {"a": 6.391}, "sites": [["Ra", "4a", 0, 0, 0], ["F", "8c", 0.25, 0.25, 0.25]], "relaxed_in": "r²SCAN", "starting_structure": "a measured one from the Crystallography Open Database"}, "ground_state": {"method": "r²SCAN", "program": "dft", "energy_above_hull_meV_per_atom": 0, "magnetic_order": "none"}, "notes_on_the_results": {"notes": ["The holes are so heavy that they may hop rather than move in bands, which the calculation assumes.", "The bands have a gap of 6.42 eV, against a gap of 6.61 eV without spin–orbit coupling.", "Within 0.3 eV of their top, the valence bands have maxima at X (3 valleys), at L (4 valleys, 0.24 eV lower) and at Γ (one valley, 0.26 eV lower). Valleys with a barrier of under 15 meV between them count as one.", "The highest power factor is sought among the dopings of 10¹⁷ to 10²¹ per cm³ that give the coefficient the carriers' own sign, and leave the Fermi level within 0.5 eV of the gap. At 300, 600 and 900 K it is still rising at one of those limits."]}, "run_times": {"this_property": ["r²SCAN+SOC single point with band energies, 3 runs (3 atoms, 5×5×5 k-mesh): from 8 s (bands at 10 k-points) to 26 s (bands at 49 k-points) on 4 vCPUs (Intel Xeon), summing to 51 s.", "BoltzTraP2, band interpolation and Boltzmann transport (3 atoms, 7 bands, 52 irreducible k-points): 8 s on 4 vCPUs (AMD EPYC).", "BoltzTraP2, band interpolation and search for valleys (3 atoms, 7 bands, 52 irreducible k-points): 3 s on 4 vCPUs (AMD EPYC).", "Together these used 4.1 vCPU-minutes."]}}